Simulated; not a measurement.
{"material": "amorphous SiO₂/largely crystalline HfO₂ with an oxide layer of 75% Pa and 25% Nb", "family": "dipole layers between amorphous silica and largely crystalline hafnia", "design": {"dopant": "Nb", "codopant": "Pa", "share": 75}, "added_cations_1e14_per_cm2": {"Nb": 1.81, "Pa": 5.44}, "method": "Learned potentials made this structure. NEP89 quenched the two films, and PET-MAD relaxed them, and then, with every mass set to 25 u, melted the middle of the stack at 5000 K, held it at 3200 K for 4.5 ps, cooled it to 1400 K in 9 ps and then to 100 K, and relaxed it. r²SCAN at 500 eV (PAW, Γ point, dipole correction) then relaxed it for up to 12 steps, towards 0.12 eV/Å. Atoms tagged 0 stayed where the potentials put them, and those tagged 2 moved as one body. The undoped stacks' and crystalline oxides' values were calculated beforehand in the DFT code, with the same PAW files. A threshold shift is the vacuum step of a blank, which is the same stack with a layer of HfO₂, less this stack's.", "check_against_measurements": "This method missed its check: for six elements, differences between mean shifts were 0.32 V off, where 0.25 was allowed and predicting no change gives 0.44. That supports a large change's direction, and not its size. The other quantities are unchecked. No measured shift was compared for Nb. No measured shift was compared for Pa.", "limits": "There is no silicon channel, gate metal or fixed charge, and the layer was put at the interface by hand. The potentials have no explicit long-range electrostatics. PET-MAD's energies favour large dipoles more than r²SCAN's do, so it probably exaggerates differences between layers. The slab's free faces can set its gap. The melt's height is fixed by an assumed volume for each oxide, which the added thickness mostly repeats.", "note": "This is one small glass. Its step scatters from glass to glass by 0.6 to 1.2 V, depending on the layer, so only the mean of many is a prediction. A state's shares are as the DFT code divides it among the atoms, and another division would give other shares.", "zero_of_the_shifts": "The blank only adds HfO₂ to HfO₂, which should shift nothing, yet its vacuum step lies 0.26 ± 0.05 V from that of the stack with no layer, for an unknown cause. So the zero of these shifts is unsure by about that much, and those from the blank were mostly more negative than the measured ones. This layer's mean shift is negative from the blank and positive from the stack with no layer, so the calculation doesn't show which way it moves a threshold.", "threshold_shift_of_all_cells_V": {"mean": -0.155, "standard_error": 0.06, "cells": 128, "mean_from_the_stack_with_no_layer": 0.11}, "r2SCAN": {"vacuum_step_hafnia_less_silica_eV": -0.067, "slab_gap_eV": 1.882, "highest_filled_state_shares": {"O": 0.95, "Si": 0.0, "Hf": 0.05, "Pa": 0.0, "Nb": 0.0}, "lowest_empty_state_shares": {"O": 0.09, "Si": 0.0, "Hf": 0.0, "Pa": 0.89, "Nb": 0.01}, "threshold_shift_V": -0.899, "largest_force_left_eV_per_angstrom": 0.053, "dopants": {"Nb": {"effective_coordination_number": 4.75, "oxygen_bond_angstrom": 1.916, "share_of_its_oxygens_on_Si": 0.2, "share_of_its_oxygens_on_Hf": 0.8}, "Pa": {"effective_coordination_number": 5.45, "oxygen_bond_angstrom": 2.192, "share_of_its_oxygens_on_Si": 0.34, "share_of_its_oxygens_on_Hf": 0.62}}, "Si_O_Si_bridges": 39, "oxygens_on_one_Si": 18, "O_O_bonds": 0}, "HSE06_on_that_structure": {"vacuum_step_hafnia_less_silica_eV": -0.109, "slab_gap_eV": 3.278}, "structure_from_the_learned_potentials": {"cell_angstrom": [10.5, 10.5, 30.0], "elements": "O Si Si Si O O O Si O O O O O O O Si O O Si Si O O Si O O Si O O Si O Si O Si O Si O O O Si O O O O O Si Si O O O Si O O O O Si O O Si O O O O O Si O Si O Si Si Si O O O O Hf O O O Hf Hf O Hf O Hf Hf O O Hf O O O O Hf O O O O Hf Hf O O O Hf O O Hf O O O O Hf O Hf Hf O O Hf Hf Hf O O O O O O O O O Hf O O Hf Hf Hf Hf O O O O Hf O O O O O Pa O O Pa O O O O Pa Nb O O O Pa O O O O Nb Pa O O Pa O O O O", "tags": "0001010110010101001110110111000101111000000100001001010101111010110001011212121111122222121211121222222211212221121212112122121111212212112221111111111111111111111111111111", "positions_angstrom": [[7.743, 0.365, 5.68], [9.655, 6.299, 8.298], [7.18, 1.645, 6.555], [9.176, 6.528, 11.448], [1.966, 5.513, 5.882], [2.702, 3.758, 9.908], [10.245, 7.582, 7.513], [2.008, 9.185, 10.414], [0.522, 9.902, 10.605], [6.762, 8.245, 5.485], [7.498, 1.3, 8.133], [9.448, 1.577, 10.165], [8.402, 5.485, 7.648], [2.907, 9.932, 11.538], [0.429, 5.288, 8.22], [9.839, 8.574, 13.612], [3.124, 0.401, 6.906], [3.268, 7.054, 7.644], [7.621, 0.009, 14.423], [2.373, 3.098, 11.343], [9.786, 7.879, 12.145], [9.973, 4.476, 5.928], [3.741, 6.993, 11.063], [3.4, 6.022, 12.301], [5.882, 6.712, 7.472], [7.038, 4.87, 12.553], [5.289, 10.035, 16.682], [7.356, 10.337, 10.228], [1.796, 0.036, 7.776], [5.55, 1.588, 6.355], [4.544, 6.226, 8.231], [2.29, 7.608, 10.638], [3.195, 3.532, 8.322], [9.333, 6.673, 9.838], [10.426, 3.986, 12.909], [3.663, 2.318, 16.058], [9.961, 5.265, 12.048], [1.057, 1.199, 8.67], [6.973, 10.341, 8.682], [4.412, 6.795, 5.346], [4.245, 4.676, 7.848], [9.366, 8.758, 5.494], [4.045, 2.17, 8.431], [7.612, 6.215, 11.811], [7.913, 9.271, 6.074], [8.308, 4.665, 6.25], [7.144, 5.593, 5.447], [2.264, 9.379, 8.821], [5.718, 0.313, 12.07], [2.872, 6.86, 6.066], [5.365, 10.351, 8.324], [4.522, 6.303, 9.83], [7.734, 9.245, 7.723], [4.835, 8.088, 11.548], [6.051, 6.814, 5.861], [1.394, 1.742, 11.188], [7.751, 3.126, 6.225], [4.268, 5.906, 13.681], [6.308, 3.282, 15.746], [5.611, 5.171, 13.201], [7.333, 8.007, 16.805], [1.903, 3.441, 7.31], [9.536, 2.662, 12.605], [0.908, 4.65, 6.787], [3.764, 10.252, 14.018], [1.004, 9.201, 15.902], [0.64, 10.018, 6.805], [0.274, 8.526, 6.314], [4.538, 0.976, 7.473], [0.408, 0.969, 10.127], [1.712, 7.989, 5.676], [9.26, 7.456, 14.629], [5.558, 5.97, 16.341], [2.135, 5.802, 22.833], [7.824, 4.442, 18.536], [10.108, 2.306, 22.626], [3.73, 5.462, 18.607], [2.136, 9.302, 22.836], [3.753, 0.604, 17.373], [5.057, 2.485, 20.236], [6.442, 9.356, 14.298], [10.205, 5.804, 20.513], [2.18, 10.145, 16.452], [3.601, 9.301, 24.233], [6.266, 0.558, 23.131], [7.381, 2.309, 22.834], [4.853, 5.807, 22.649], [6.266, 7.556, 23.132], [0.769, 2.471, 18.933], [4.896, 0.555, 24.606], [6.069, 7.558, 21.06], [7.712, 4.058, 24.65], [10.192, 9.305, 20.429], [5.644, 0.619, 21.021], [0.852, 4.087, 20.982], [7.378, 9.307, 22.836], [4.578, 7.43, 14.235], [3.601, 2.3, 24.233], [8.858, 2.306, 24.214], [10.15, 7.556, 24.581], [7.71, 0.559, 24.649], [10.107, 5.805, 22.626], [3.6, 5.801, 24.231], [4.853, 9.306, 22.65], [7.97, 4.503, 13.834], [2.036, 3.471, 15.187], [2.453, 7.55, 24.65], [3.68, 7.473, 20.389], [2.453, 4.051, 24.649], [4.897, 7.552, 24.607], [1.021, 0.551, 23.114], [6.123, 4.067, 21.036], [5.424, 8.065, 16.04], [1.021, 4.051, 23.111], [8.548, 5.086, 16.674], [2.453, 0.551, 24.654], [4.829, 5.659, 20.435], [8.858, 5.805, 24.214], [2.135, 3.89, 19.137], [3.62, 3.987, 20.633], [10.152, 4.053, 24.582], [8.758, 7.598, 21.018], [10.149, 0.556, 24.582], [4.897, 4.055, 24.608], [2.065, 4.105, 17.022], [4.854, 2.308, 22.65], [0.788, 7.558, 20.977], [8.81, 0.748, 19.803], [10.106, 2.232, 20.426], [9.975, 9.44, 16.425], [2.136, 2.3, 22.836], [4.833, 9.3, 20.506], [1.021, 7.552, 23.112], [8.857, 9.305, 24.214], [2.473, 0.839, 13.019], [7.38, 5.806, 22.835], [8.941, 4.011, 20.119], [1.084, 5.763, 19.008], [7.711, 7.556, 24.648], [6.266, 4.057, 23.132], [10.106, 9.306, 22.626], [0.099, 4.107, 14.554], [3.6, 9.932, 19.095], [0.806, 9.127, 14.201], [6.498, 6.038, 19.145], [9.314, 7.36, 16.749], [8.314, 2.623, 17.572], [3.453, 4.904, 14.691], [7.844, 1.584, 11.558], [1.503, 3.947, 12.413], [8.872, 9.902, 13.542], [3.573, 2.318, 18.742], [7.353, 1.455, 13.708], [8.287, 3.228, 15.452], [7.507, 7.605, 19.659], [3.501, 2.378, 12.261], [5.912, 3.701, 18.565], [8.956, 6.304, 18.862], [4.66, 4.244, 16.851], [1.455, 1.728, 14.401], [7.944, 0.546, 15.899], [3.842, 7.817, 17.186], [8.829, 8.869, 18.799], [4.997, 9.432, 12.884], [7.519, 0.286, 18.062], [5.879, 1.268, 18.552], [6.355, 9.128, 19.173], [2.385, 7.612, 18.61], [0.941, 9.056, 18.902], [7.021, 3.565, 11.562], [0.653, 0.509, 21.023], [1.11, 7.616, 16.476]]}, "structure_after_r2SCAN": {"cell_angstrom": [10.5, 10.5, 30.0], "elements": "O Si Si Si O O O Si O O O O O O O Si O O Si Si O O Si O O Si O O Si O Si O Si O Si O O O Si O O O O O Si Si O O O Si O O O O Si O O Si O O O O O Si O Si O Si Si Si O O O O Hf O O O Hf Hf O Hf O Hf Hf O O Hf O O O O Hf O O O O Hf Hf O O O Hf O O Hf O O O O Hf O Hf Hf O O Hf Hf Hf O O O O O O O O O Hf O O Hf Hf Hf Hf O O O O Hf O O O O O Pa O O Pa O O O O Pa Nb O O O Pa O O O O Nb Pa O O Pa O O O O", "tags": "0001010110010101001110110111000101111000000100001001010101111010110001011212121111122222121211121222222211212221121212112122121111212212112221111111111111111111111111111111", "positions_angstrom": [[7.743, 0.365, 5.68], [9.655, 6.299, 8.298], [7.18, 1.645, 6.555], [9.122, 6.658, 11.387], [1.966, 5.513, 5.882], [2.685, 3.719, 9.918], [10.245, 7.582, 7.513], [1.974, 9.205, 10.399], [0.5, 9.924, 10.591], [6.762, 8.245, 5.485], [7.498, 1.3, 8.133], [9.372, 1.533, 10.096], [8.402, 5.485, 7.648], [2.89, 9.968, 11.502], [0.429, 5.288, 8.22], [9.77, 8.727, 13.482], [3.124, 0.401, 6.906], [3.268, 7.054, 7.644], [7.533, 0.148, 14.245], [2.287, 3.094, 11.362], [9.73, 8.021, 12.027], [9.973, 4.476, 5.928], [3.688, 7.044, 10.997], [3.31, 6.079, 12.22], [5.882, 6.712, 7.472], [6.96, 5.006, 12.415], [5.275, 10.224, 16.506], [7.34, 10.357, 10.227], [1.796, 0.036, 7.776], [5.55, 1.588, 6.355], [4.544, 6.226, 8.231], [2.221, 7.628, 10.592], [3.195, 3.532, 8.322], [9.3, 6.743, 9.788], [10.283, 4.081, 12.801], [3.538, 2.447, 15.818], [9.933, 5.412, 11.978], [1.057, 1.199, 8.67], [6.973, 10.341, 8.682], [4.412, 6.795, 5.346], [4.245, 4.676, 7.848], [9.366, 8.758, 5.494], [4.045, 2.17, 8.431], [7.558, 6.363, 11.723], [7.913, 9.271, 6.074], [8.308, 4.665, 6.25], [7.144, 5.593, 5.447], [2.264, 9.379, 8.821], [5.582, 0.521, 11.88], [2.872, 6.86, 6.066], [5.365, 10.351, 8.324], [4.499, 6.295, 9.82], [7.734, 9.245, 7.723], [4.768, 8.178, 11.419], [6.051, 6.814, 5.861], [1.278, 1.772, 11.18], [7.751, 3.126, 6.225], [4.198, 6.026, 13.578], [6.213, 3.503, 15.601], [5.548, 5.324, 13.07], [7.248, 8.081, 16.612], [1.903, 3.441, 7.31], [9.395, 2.802, 12.346], [0.908, 4.65, 6.787], [3.699, 10.343, 13.934], [0.932, 9.383, 15.713], [0.64, 10.018, 6.805], [0.274, 8.526, 6.314], [4.538, 0.976, 7.473], [0.351, 0.978, 10.096], [1.712, 7.989, 5.676], [9.233, 7.605, 14.512], [5.403, 6.119, 16.137], [1.894, 6.019, 22.569], [7.572, 4.643, 18.334], [9.867, 2.524, 22.362], [3.495, 5.678, 18.366], [1.895, 9.52, 22.572], [3.687, 0.803, 17.193], [4.791, 2.702, 20.015], [6.352, 9.513, 14.082], [10.003, 6.024, 20.254], [2.105, 10.311, 16.258], [3.36, 9.518, 23.969], [6.025, 0.776, 22.867], [7.14, 2.527, 22.57], [4.612, 6.025, 22.385], [6.025, 7.773, 22.868], [0.462, 2.722, 18.637], [4.655, 0.772, 24.342], [5.851, 7.78, 20.79], [7.471, 4.276, 24.386], [9.963, 9.527, 20.152], [5.409, 0.827, 20.758], [0.619, 4.303, 20.702], [7.137, 9.525, 22.572], [4.467, 7.566, 14.08], [3.36, 2.518, 23.969], [8.617, 2.524, 23.95], [9.91, 7.774, 24.317], [7.469, 0.776, 24.385], [9.866, 6.023, 22.362], [3.359, 6.019, 23.967], [4.612, 9.524, 22.386], [7.904, 4.572, 13.658], [1.93, 3.524, 14.934], [2.212, 7.768, 24.386], [3.464, 7.675, 20.142], [2.212, 4.269, 24.385], [4.656, 7.77, 24.342], [0.781, 0.769, 22.85], [5.884, 4.275, 20.774], [5.319, 8.208, 15.859], [0.78, 4.269, 22.847], [8.422, 5.158, 16.507], [2.212, 0.768, 24.39], [4.589, 5.853, 20.191], [8.617, 6.023, 23.95], [1.88, 4.096, 18.87], [3.36, 4.205, 20.39], [9.911, 4.27, 24.318], [8.522, 7.844, 20.743], [9.908, 0.773, 24.318], [4.656, 4.272, 24.344], [1.926, 4.248, 16.739], [4.613, 2.526, 22.386], [0.566, 7.768, 20.708], [8.549, 0.942, 19.588], [9.853, 2.439, 20.173], [9.884, 9.608, 16.166], [1.895, 2.517, 22.572], [4.614, 9.507, 20.277], [0.78, 7.77, 22.848], [8.616, 9.523, 23.95], [2.236, 0.77, 13.05], [7.139, 6.024, 22.57], [8.698, 4.233, 19.89], [0.846, 5.995, 18.704], [7.47, 7.773, 24.384], [6.025, 4.274, 22.868], [9.866, 9.523, 22.362], [-0.083, 4.132, 14.44], [3.347, 10.064, 18.86], [0.771, 9.33, 13.982], [6.266, 6.242, 18.902], [9.252, 7.565, 16.64], [8.019, 2.735, 17.459], [3.392, 5.009, 14.569], [7.704, 1.763, 11.38], [1.396, 3.989, 12.398], [8.804, 10.047, 13.396], [3.308, 2.525, 18.503], [7.297, 1.578, 13.493], [8.167, 3.346, 15.339], [7.269, 7.82, 19.393], [3.314, 2.368, 12.376], [5.653, 3.891, 18.359], [8.714, 6.514, 18.626], [4.447, 4.424, 16.661], [1.216, 1.755, 14.348], [7.84, 0.712, 15.716], [3.757, 8.044, 17.007], [8.592, 9.109, 18.515], [4.882, 9.612, 12.673], [7.263, 0.504, 17.857], [5.544, 1.448, 18.308], [6.128, 9.344, 18.924], [2.227, 7.826, 18.384], [0.665, 9.173, 18.598], [6.913, 3.743, 11.36], [0.426, 0.726, 20.732], [1.046, 7.806, 16.252]]}, "run_times": ["melt and quench of 2 cells with the learned potential PET-MAD, 64 runs (172 atoms): 2,257 to 5,533 s each on 4 vCPUs (AMD EPYC, Intel Xeon).", "r²SCAN relaxation, 128 runs (172 atoms): 308 to 2,374 s each on 16 vCPUs (AMD EPYC, Intel Xeon).", "HSE06 single point, 4 runs (172 atoms): 555 to 691 s each on 16 vCPUs (AMD EPYC)."]}